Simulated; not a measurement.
{"formula": "Y2ZnS4", "space_group": "Pnma", "property": "pair of antisites", "of": {"defect": "Y and Zn on each other's sites", "ends_as": "another defect, in which an exchanged atom lies far from the site that it was given", "charge": 0}, "method": {"name": "r²SCAN supercell, relaxed in a fixed cell", "program": "dft", "known_error": "It wasn't checked against measurement; in our tests larger cells changed it by up to 0.52 eV, and may change it by more where the two atoms aren't neighbours or leave their sites."}, "notes": ["Two nearby atoms of unlike elements, from among Y and Zn, were exchanged in a supercell of 84 atoms that repeats every 10.1 Å, and all atoms were relaxed in the fixed cell.", "Only the neutral defect was calculated, though in a crystal with a gap a charged one may cost less.", "An element's sites are numbered in the order in which the structure lists them.", "The remaining notes are on the crystal's structure and ground state.", "The gap in r²SCAN is typically 20 to 30% too narrow, by our tests."], "caution": "The crystal's structure or ground state is in some doubt; see the notes after the results.", "structure": {"cell": {"a": 13.518, "b": 7.892, "c": 6.306}, "sites": [["Y", "4a", 0, 0, 0], ["Y", "4c", 0.2336, 0.25, 0.4947], ["Zn", "4c", 0.4081, 0.25, 0.912], ["S", "4c", 0.0687, 0.25, 0.7414], ["S", "4c", 0.4096, 0.25, 0.2738], ["S", "8d", 0.1679, 0.5158, 0.2463]], "relaxed_in": "r²SCAN", "starting_structure": "a calculated one from the Materials Project"}, "values": {"energy_to_exchange_two_nearby_atoms_eV": 1.73}, "ground_state": {"method": "r²SCAN", "program": "dft", "energy_above_hull_meV_per_atom": 17, "magnetic_order": "none"}, "notes_on_the_results": {"notes": ["The cheapest pair is Y2–Zn (3.53 Å), whose exchange takes 1.73 eV.", "The exchanged Y ends 2.0 Å from the site that it was given, so the energy is that of what the swap turns into, and not of a plain pair of antisites. The distances that shorten by 0.4 Å or more, to under 3.6 Å, are 1 S–Y from 4.71 to 2.80 Å, 2 S–Y from 4.40 to 2.97 Å, 3 S–Zn from 2.76 to 2.31 Å and 1 Zn–Zn from 4.37 to 3.52 Å. In all, 1 Zn and 1 Y move by 1.1 to 2.0 Å.", "The crystal's gap in r²SCAN is 2.77 eV, and the swap leaves no level deep in it, and no free electrons or holes.", "A learned potential (PET-OMat) gave DFT its first guesses, and found no other low minimum by pushing the atoms around this pair, leaving aside any in which it goes back. Also relaxed: Y1–Zn (3.49 Å), 0.29 eV higher.", "The remaining notes are on the crystal's structure and ground state.", "Learned potentials relaxed some other structures of this formula and put them higher, and DFT didn't calculate them, so one may still be lower."]}, "run_times": {"this_property": ["The learned potential PET-OMat, relaxations of a supercell with an antisite pair (84 atoms, 2 defect positions): 69 s on 16 vCPUs (AMD EPYC).", "r²SCAN relaxation in a fixed cell, 3 runs (84 atoms, 4 k-points): from 32 s (5 steps) to 53 s (7 steps) on 16 vCPUs (Intel Xeon), summing to 2.0 min.", "r²SCAN single point, 5 runs (84 atoms): from 35 s (4 k-points, spin-polarised) to 89 s (12 k-points) on 16 vCPUs (Intel Xeon), summing to 4.8 min.", "r²SCAN single point, 2 runs (28 atoms): 20 s (12 k-points) and 42 s (36 k-points) on 4 vCPUs (Intel Xeon).", "Together these used 2.2 vCPU-hours.", "Its runs, timed or not, include those on the perfect crystal."]}}